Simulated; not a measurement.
{"formula": "Ba(BF4)2", "space_group": "C2/m", "property": "electronic permittivity and Born charges", "method": {"name": "HSE06 perturbation theory, with the ions held, on the structure from r²SCAN", "program": "dft", "known_error": "In our tests of HSE06 on 19 crystals without moments, the electronic permittivity was typically 2% from the measured one, and at worst 35% too low."}, "notes": ["The indices and the reflectance, at normal incidence, hold well below the gap and above the vibrations, and the polarisability is by Clausius and Mossotti's relation. A single permittivity is a mean over directions, and the single index and the reflectance follow from the mean electronic permittivity. The principal indices are listed lowest first, and the birefringence is their spread.", "Tensors have x along a and y in the plane of a and b, and a Born tensor is that of the atom at its site's listed position, with a row for each direction of the field. An element's sites are numbered in the structure's order.", "The structure's stability wasn't tested in HSE06.", "The remaining notes are on the crystal's structure and ground state.", "The gap of a halide in r²SCAN is typically 25 to 35% too narrow, by our tests."], "structure": {"cell": {"a": 12.531, "b": 5.024, "c": 4.746, "beta": 111.95}, "sites": [["Ba", "2a", 0, 0, 0], ["B", "4i", 0.3481, 0, 0.2873], ["F", "4i", 0.2293, 0, 0.1421], ["F", "4i", 0.4004, 0, 0.0686], ["F", "8j", 0.1153, 0.2711, 0.5345]], "relaxed_in": "r²SCAN", "starting_structure": "a measured one from the Crystallography Open Database"}, "values": {"electronic_permittivity": 1.97, "refractive_index": 1.41, "principal_refractive_indices": [1.396, 1.408, 1.412], "birefringence": 0.015, "reflectance_below_the_gap": 0.028, "electronic_polarisability_Å3_per_formula_unit": 8.11, "electronic_permittivity_tensor": [[1.98, 0, 0.02], [0, 1.98, 0], [0.02, 0, 1.96]], "born_charges_e": [{"site": "Ba", "mean": 2.69, "tensor": [[2.69, 0, 0.13], [0, 2.74, 0], [0.16, 0, 2.65]]}, {"site": "B", "mean": 2.44, "tensor": [[2.54, 0, 0.13], [0, 2.41, 0], [0.09, 0, 2.38]]}, {"site": "F1", "mean": -0.95, "tensor": [[-1.52, 0, -0.44], [0, -0.58, 0], [-0.43, 0, -0.75]]}, {"site": "F2", "mean": -0.96, "tensor": [[-1.09, 0, 0.39], [0, -0.88, 0], [0.39, 0, -0.91]]}, {"site": "F3", "mean": -0.94, "tensor": [[-0.64, -0.12, -0.07], [-0.11, -1.16, -0.45], [-0.07, -0.44, -1.02]]}]}, "ground_state": {"method": "r²SCAN", "program": "dft", "energy_above_hull_meV_per_atom": 0, "magnetic_order": "none"}, "run_times": {"this_property": ["HSE06 single point (11 atoms, 24 k-points): 6 s on 16 vCPUs (AMD EPYC).", "HSE06 DFPT permittivity and Born charges with their ground state (11 atoms, 24 k-points, 64-point k-mesh for the field's response in a reduced basis, 3×3×3 k-mesh for the exact exchange in that response): 33 min on 32 vCPUs (AMD EPYC).", "Together these used 18 vCPU-hours."]}}